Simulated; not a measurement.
{"molecule": "FeBr(CO)3", "what": "The cross section and rate for the ionisation of bromotricarbonyliron by electrons, with its polarisability, in the gas", "formula": "C3BrFeO3", "ligands": {"CO": "carbonyl"}, "about": "Each species is calculated as one molecule in vacuum, in its lowest form found. Molecules are chosen to fill series, and some have never been made.", "series": ["The ions of MBr(CO)3, in the gas", "The ions of Fe(CO)3X, in the gas", "The ions of FeBrₙ(CO)3, in the gas", "The ions of FeBr(CO)ₙ, in the gas"], "method": {"structure": "The lowest form found of the neutral, a doublet, from starts that the learned potential OrbMol-v2 proposed. It was relaxed in ωB97X-D3(BJ), in PySCF.", "cross_section": "The binary-encounter-Bethe (BEB) model of Kim and Rudd (Phys. Rev. A 50, 3954), a formula with no fitted constant, on the binding and kinetic energies of Hartree–Fock orbitals from PySCF 2.15.1. Those are in def2-TZVP. The level with the largest share (56%) of the orbital that ωB97X-D3(BJ)'s ion lacks is moved to ωB97M-V's vertical ionisation energy, as is any that lies above that, and the others keep Hartree–Fock's energies, which are often too deep. The rates depend strongly on those levels, so they're rougher than the peak. It's the total over all the ions that a collision gives, but leaves out excitation followed by autoionisation. Orbitals of like energies are listed together. Atoms beyond Ne have that basis uncontracted, and SBKJC core potentials, after Huo and Kim (Chem. Phys. Lett. 319, 576). Ionisation from those cores is left out.", "on_G₀W₀'s_levels": "The same sum, on ωB97X-D3(BJ)'s orbitals in that basis, with their binding energies from PySCF's G₀W₀ (density-fitted, by analytic continuation), and with no level moved. Each estimates a band of the photoelectron spectrum, without spin–orbit coupling, though beyond about 20 eV a real band often breaks up into satellites. Levels that DFT puts deeper than 40 eV only keep DFT's energies, and are marked so. A level's make-up is Löwdin's, in the free atoms' orbitals. Each spin has levels of its own, which only roughly stand for the ion's multiplets.", "dipole_and_polarisability": "ωB97M-V without its VV10 term, in PySCF, with all electrons in x2c-TZVPPall and diffuse functions. The polarisability is the electronic part alone, from the dipole in small static fields."}, "checks_against_measurements": ["On 1 measured peak cross section of a transition metal's compound, BEB on Hartree–Fock's levels is off by 0.30 Å² (2.0%), but that is too few to judge. BEB on G₀W₀'s levels is off by 9.7%.", "The rates, and the cross sections away from the peak, aren't checked.", "On 23 measured first photoelectron bands of transition metals' compounds (mostly closed shells), G₀W₀ is off by a mean of 0.25 eV (2.6%) and at most 0.7 eV, which passes the limit of 5% that was set beforehand. Their deeper levels aren't checked.", "On 16 measured polarisabilities (of hydrides, halides, three metallocenes and OsO4), ωB97M-V is off by a mean of 0.31 Å³ (3.6%), which passes the limit of 6% that was set beforehand, as do its trends. It had no case like this one, so this counts as unchecked."], "doubts": ["Some of these results are doubtful; see the notes after them."], "vertical_ionisation_energy_eV": {"ωB97M-V": 8.4, "PBE0-D3(BJ)": 8.45, "r²SCAN-D4": 8.7, "B2GP-PLYP-D3(BJ)": 9.07, "CCSD(T)": 8.58}, "Hartree–Fock_orbitals_[binding_eV,kinetic_eV,electrons]": [[9.3, 61.6, 1], [9.7, 45.2, 1], [9.9, 26.2, 2], [11.1, 24.3, 2], [11.4, 83.6, 1], [11.8, 127.1, 1, "moved to the ionisation energy"], [11.8, 158.7, 1], [13.6, 167.5, 2], [13.9, 167.3, 1], [14.7, 158.9, 1], [17.5, 55.7, 4], [18.2, 54.0, 9], [18.6, 55.8, 2], [19.0, 51.9, 1], [19.8, 49.9, 1], [19.9, 59.3, 1], [22.6, 71.5, 4], [23.2, 63.5, 2], [26.3, 14.1, 2], [42.1, 78.2, 6], [70.5, 103.3, 1], [72.2, 102.7, 2], [75.9, 104.0, 3], [112.4, 56.0, 1], [115.9, 56.4, 1], [310.3, 436.1, 6], [563.0, 794.4, 6]], "BEB_cross_section_Å²": {"10 eV": 0.119, "12 eV": 0.85, "15 eV": 2.2, "20 eV": 4.38, "30 eV": 8.66, "50 eV": 12.8, "70 eV": 14.1, "100 eV": 14.3, "200 eV": 12.2, "500 eV": 7.73, "1000 eV": 4.84}, "its_peak": {"eV": 90, "Å²": 14.3}, "BEB_rate_coefficient_for_Maxwellian_electrons_m³_per_s": {"kT = 2 eV": {"value": 4e-16, "with_the_methods'_highest_and_lowest_ionisation_energies": [3.8e-16, 4e-16]}, "kT = 3 eV": {"value": 2.9e-15, "with_the_methods'_highest_and_lowest_ionisation_energies": [2.8e-15, 2.9e-15]}, "kT = 5 eV": {"value": 1.8e-14, "with_the_methods'_highest_and_lowest_ionisation_energies": [1.7e-14, 1.8e-14]}, "kT = 10 eV": {"value": 9e-14, "with_the_methods'_highest_and_lowest_ionisation_energies": [8.9e-14, 9e-14]}}, "on_G₀W₀'s_levels": {"G₀W₀_levels_[binding_eV,kinetic_eV,electrons,make-up]": [[8.5, 94.5, 1, "44% Br 4p, 42% Fe 3d"], [8.7, 155.0, 1, "85% Fe 3d"], [8.8, 65.8, 1, "68% Br 4p, 26% Fe 3d"], [9.1, 65.8, 1, "68% Br 4p, 24% Fe 3d"], [9.2, 45.0, 1, "84% Br 4p"], [9.4, 163.2, 1, "88% Fe 3d"], [9.9, 77.5, 1, "53% Br 4p, 42% Fe 3d"], [10.0, 117.5, 2, "61% Fe 3d, 30% Br 4p"], [10.2, 95.8, 1, "49% Fe 3d, 26% Br 4p"], [10.5, 86.2, 1, "47% Br 4p, 39% Fe 3d"], [10.6, 132.3, 1, "68% Fe 3d"], [10.8, 29.9, 1, "81% Br 4p"], [15.3, 53.4, 2, "35% C 2s, 28% O 2p"], [15.5, 68.3, 2, "30% C 2s, 22% O 2p"], [16.5, 54.6, 4, "64% O 2p, 30% C 2p"], [16.9, 54.5, 8, "64% O 2p, 30% C 2p"], [17.3, 57.6, 2, "41% O 2p, 22% C 2p"], [19.7, 71.8, 4, "55% O 2p, 20% O 2s"], [20.0, 60.8, 2, "34% O 2p, 28% C 2s"], [22.8, 14.2, 2, "91% Br 4s"], [35.8, 79.3, 6, "57% O 2s"], [62.7, 103.2, 2, "100% Fe 3p", "DFT's"], [64.3, 103.5, 4, "99% Fe 3p", "DFT's"], [99.1, 56.0, 2, "96% Fe 3s", "DFT's"], [283.7, 435.3, 6, "99% C 1s", "DFT's"], [526.1, 793.7, 6, "100% O 1s", "DFT's"]], "BEB_cross_section_Å²": {"10 eV": 0.279, "12 eV": 1.2, "15 eV": 2.6, "20 eV": 5.31, "30 eV": 10.2, "50 eV": 14.8, "70 eV": 16.3, "100 eV": 16.6, "200 eV": 14.3, "500 eV": 9.01, "1000 eV": 5.64}, "its_peak": {"eV": 90, "Å²": 16.7}, "BEB_rate_coefficient_for_Maxwellian_electrons_m³_per_s": {"kT = 2 eV": 5.5e-16, "kT = 3 eV": 3.7e-15, "kT = 5 eV": 2.1e-14, "kT = 10 eV": 1.1e-13}, "agreement": "Its first level, at 8.53 eV, is 1% above ωB97M-V's vertical ionisation energy without its spin–orbit shift. Its peak is 16% above that on Hartree–Fock's levels, and its rate at kT = 3 eV is 27% above theirs."}, "in_ωB97M-V": {"dipole_moment_D": 3.17, "mean_polarisability_Å³": 14.5}, "atoms_in_ωB97X-D3(BJ)_Å": "Fe 0.000 0.000 0.000; Br -1.002 0.442 -2.092; C 1.242 -1.019 -0.949; O 1.977 -1.629 -1.551; C -1.343 1.066 0.737; O -2.166 1.715 1.155; C 0.763 -0.336 1.587; O 1.247 -0.549 2.595", "notes_on_the_results": {"doubts": ["The methods disagree on the spin of FeBr(CO)3: the quartet is lower in ωB97M-V, by up to 0.05 eV. The relaxed FeBr(CO)3 is taken as the doublet in every method."]}, "run_times": ["ωB97X-D3(BJ) relaxations of a neutral species, with its vibrations, and its single points in four functionals and with spin–orbit coupling, and its ions at that structure, its Hartree–Fock orbitals and its dipole in small fields, in PySCF (8 atoms): 4,446 s on 8 vCPUs (AMD EPYC).", "ωB97X-D3(BJ) single points of a neutral and its cation, with the neutral's Hartree–Fock orbitals and G0W0 levels, in PySCF (8 atoms): 478 s on 8 vCPUs (AMD EPYC)."]}